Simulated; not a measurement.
{"series": "Single impacts of Ar at 50 eV on Mo(110), with half a layer of O in threefold hollows (2×1), at 30° from the normal", "what_changes": "the aim, and with it the azimuth", "about": "These values are gathered from the members' own records, and the series may have further members that aren't given here. A pair of members is compared in the methods that have both. The methods disagree on it if two put it in opposite orders, each by more than any stated margin, and it's otherwise too close to tell if one is within that margin. Signs are counted likewise. A percentage is null where the mean size is within the margin. Agreement between methods doesn't show that they're right.", "quantities": [{"quantity": "the share of its energy that the projectile takes away, in %", "methods_and_checks": ["Each value is from one trajectory of a neutral atom into a slab at rest, by Born–Oppenheimer dynamics in VASP in the functional that is named. It hasn't been checked against measurements. The periodic cells are small, which can change what leaves and the damage. Such cells were tested against much larger ones with Ar, on a learned potential. Where either cell lost an atom off its top, both lost as many in about 70%. The counts of broken bonds differed by 28% of their mean. Bonds are judged by distance."], "members": [{"member": "point 1 of an evenly scattered sequence", "note": "In r²SCAN: The Ar is reflected, and keeps 11.76 eV (23.5% of its energy). Nothing else leaves within 555 fs. Once relaxed, atoms of the slab that have moved by over 1 Å: 1 O (it began 1.1 Å above the host's top). The furthest move is 2.53 Å. Bonds between its remaining atoms that are broken: 2 Mo–O. New ones: 2 Mo–O (2.04 to 2.05 Å).", "r²SCAN": 23.5}, {"member": "point 2 of an evenly scattered sequence", "note": "In r²SCAN: The Ar is reflected, and keeps 10.76 eV (21.5% of its energy). Nothing else leaves within 702 fs. Once relaxed, atoms of the slab that have moved by over 1 Å: 2 O (the deepest began 1.1 Å above the host's top). The furthest move is 3.24 Å. Bonds between its remaining atoms that are broken: 3 Mo–O. New ones: 3 Mo–O (2.01 to 2.07 Å). Its own record lists a doubt.", "r²SCAN": 21.5}]}, {"quantity": "the projectile's greatest depth beneath the host's highest atom, in Å", "methods_and_checks": ["Each value is from one trajectory of a neutral atom into a slab at rest, by Born–Oppenheimer dynamics in VASP in the functional that is named. It hasn't been checked against measurements."], "members": [{"member": "point 1 of an evenly scattered sequence", "r²SCAN": -1.11}, {"member": "point 2 of an evenly scattered sequence", "note": "Its own record lists a doubt.", "r²SCAN": -1.47}]}, {"quantity": "the greatest kinetic energy of any of the slab's atoms, in eV", "methods_and_checks": ["Each value is from one trajectory of a neutral atom into a slab at rest, by Born–Oppenheimer dynamics in VASP in the functional that is named. It hasn't been checked against measurements."], "members": [{"member": "point 1 of an evenly scattered sequence", "r²SCAN": 32.53}, {"member": "point 2 of an evenly scattered sequence", "note": "Its own record lists a doubt.", "r²SCAN": 21.99}]}, {"quantity": "the potential energy at the step with the greatest force on the projectile, in eV", "methods_and_checks": ["Single points in VASP on structures from one r²SCAN trajectory for each member, counted from the slab at rest and the projectile far away. All the methods share those structures, and what an impact leaves is partly chance, so their agreement doesn't make a jump between members a trend. No such energy has been checked against a measurement."], "members": [{"member": "point 1 of an evenly scattered sequence", "r²SCAN": 36.22, "r²SCAN+rVV10": 36.0, "PBEsol": 34.85, "RPBE": 36.76}, {"member": "point 2 of an evenly scattered sequence", "note": "Its own record lists a doubt.", "r²SCAN": 18.61, "r²SCAN+rVV10": 18.38, "PBEsol": 17.53, "RPBE": 19.19}], "agreement": {"margin": 0.2, "all methods": {"on_each_member's_sign": {"agree": 2, "disagree": 0}, "on_each_pair's_order": {"agree": 1, "disagree": 0}}, "r²SCAN+rVV10 against r²SCAN": {"on_each_member's_sign": {"agree": 2, "disagree": 0}, "on_each_pair's_order": {"agree": 1, "disagree": 0}, "mean_difference": -0.225, "mean_absolute_difference_as_percent_of_the_mean_size": 0.8, "mean_absolute_difference_in_changes_between_members_as_percent_of_their_mean_size": 0.1}, "PBEsol against r²SCAN": {"on_each_member's_sign": {"agree": 2, "disagree": 0}, "on_each_pair's_order": {"agree": 1, "disagree": 0}, "mean_difference": -1.22, "mean_absolute_difference_as_percent_of_the_mean_size": 4.5, "mean_absolute_difference_in_changes_between_members_as_percent_of_their_mean_size": 1.6}, "RPBE against r²SCAN": {"on_each_member's_sign": {"agree": 2, "disagree": 0}, "on_each_pair's_order": {"agree": 1, "disagree": 0}, "mean_difference": 0.56, "mean_absolute_difference_as_percent_of_the_mean_size": 2.0, "mean_absolute_difference_in_changes_between_members_as_percent_of_their_mean_size": 0.2}}}, {"quantity": "the lasting energy of the relaxed slab and of all that left it, in eV", "methods_and_checks": ["Single points in VASP on structures from one r²SCAN trajectory for each member, counted from the slab at rest and the projectile far away. All the methods share those structures, and what an impact leaves is partly chance, so their agreement doesn't make a jump between members a trend. No such energy has been checked against a measurement. The periodic cells are small, which can change what leaves and the damage. Such cells were tested against much larger ones with Ar, on a learned potential. Where either cell lost an atom off its top, both lost as many in about 70%. The counts of broken bonds differed by 28% of their mean. Bonds are judged by distance."], "members": [{"member": "point 1 of an evenly scattered sequence", "note": "One k-point couples the damage to its periodic images, so each method's value includes +0.17 eV, by which a shifted 2×2 mesh changes r²SCAN's on the same structures.", "r²SCAN": 0.43, "r²SCAN+rVV10": 0.43, "PBEsol": 0.34, "RPBE": 0.37}, {"member": "point 2 of an evenly scattered sequence", "note": "One k-point couples the damage to its periodic images, so each method's value includes +0.13 eV, by which a shifted 2×2 mesh changes r²SCAN's on the same structures. Its own record lists a doubt.", "r²SCAN": 0.37, "r²SCAN+rVV10": 0.38, "PBEsol": 0.33, "RPBE": 0.32}], "agreement": {"margin": 0.3, "all methods": {"on_each_member's_sign": {"agree": 2, "disagree": 0}, "on_each_pair's_order": {"agree": 0, "disagree": 0, "too_close_to_tell": 1}}, "r²SCAN+rVV10 against r²SCAN": {"on_each_member's_sign": {"agree": 2, "disagree": 0}, "on_each_pair's_order": {"agree": 0, "disagree": 0, "too_close_to_tell": 1}, "mean_difference": 0.005, "mean_absolute_difference_as_percent_of_the_mean_size": 1.3, "mean_absolute_difference_in_changes_between_members_as_percent_of_their_mean_size": null}, "PBEsol against r²SCAN": {"on_each_member's_sign": {"agree": 2, "disagree": 0}, "on_each_pair's_order": {"agree": 0, "disagree": 0, "too_close_to_tell": 1}, "mean_difference": -0.065, "mean_absolute_difference_as_percent_of_the_mean_size": 16.2, "mean_absolute_difference_in_changes_between_members_as_percent_of_their_mean_size": null}, "RPBE against r²SCAN": {"on_each_member's_sign": {"agree": 2, "disagree": 0}, "on_each_pair's_order": {"agree": 0, "disagree": 0, "too_close_to_tell": 1}, "mean_difference": -0.055, "mean_absolute_difference_as_percent_of_the_mean_size": 13.7, "mean_absolute_difference_in_changes_between_members_as_percent_of_their_mean_size": null}}}]}